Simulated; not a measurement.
{"material": "amorphous Bi₆₄La₂₁Nb₁₅ oxide", "family": "optical oxide films and glasses", "design": {"base": "Bi", "second": "Nb", "second_percent": 15, "third": "La", "third_percent": 21, "fourth": null, "fourth_percent": 0}, "nominal_atomic_percent": {"Bi": 24.15, "La": 7.92, "Nb": 5.66, "O": 62.26}, "method": "One cell of this glass, which learned potentials quenched from the melt and DFT then relaxed. One cell's values scatter about the glass's. Springs kept the hot anions from pairing. So fast a quench leaves more disorder than a real glass has, and the composition may really crystallise or unmix. VASP then calculated the cells in r²SCAN+rVV10 at one k-point, without spin. A cell counts as relaxed if no force is over 0.15 eV/Å. A learned potential proposes how the ions follow a strain or a field, and directions in which it slides are pinned. That can leave one cell's modulus a fifth too high. The moduli are Voigt's averages, an upper bound. Neighbours are counted within 1.32 times the cation's usual distance to its three nearest anions, and their means are over the cations. The mean bond length averages each kind of bond's median. The formation energy is from the elements' crystals and molecules, whose runs had their own cutoff and k-meshes, with no correction. The electrons' responses are plain r²SCAN's. The spectrum is of independent electrons on a finer mesh, with the empty bands raised by HSE06's shift. Tauc's line is fitted where α is 30,000 to 200,000 per cm, and no gap is given where it ends well below the cells' lowest transitions. The index is at 633 nm, from ε∞ in a finite field, with that spectrum's dispersion.", "check_against_measurements": {"summary": "Against measurements on dense films and bulk glasses of oxides and oxynitrides, this method's mean error, and its root-mean-square error in a change, were: density 1% low and 5% (45 cases); Young's modulus 18% low and 21% (29 cases); index 1% high and 3% (34 cases); dielectric constant κ 3% low and 37% (76 cases); Tauc gap 13% low and 23% (31 cases, and 1 with no value). Over amorphous materials of all sorts, they were 1% high and 2% for 50 bond lengths, and 1% high and 13% for 53 coordination numbers. No formation energy or thermal conductivity was compared.", "properties": {"density": {"bar": "met", "least_change_taken_as_resolved": "12%"}, "Young's modulus": {"bar": "missed, with an error in a change of 21% (23% among films), against a bar of 11% and 64% for predicting no change", "least_change_taken_as_resolved": "26%"}, "refractive index": {"bar": "missed, with an error in a change of 4.1% among films, against a bar of 3.5% and 19% for predicting no change", "least_change_taken_as_resolved": "7%"}, "dielectric constant κ": {"bar": "missed, with an error in a change of 37% (45% among films), against a bar of 15% and 90% for predicting no change", "least_change_taken_as_resolved": "57%"}, "Tauc gap": {"bar": "missed, with an error in a change of 23%, against a bar of 9% and 39% for predicting no change", "least_change_taken_as_resolved": "26%"}, "mean bond length": {"bar": "missed, with an error in a change of 2.7% among films, against a bar of 2% and 22% for predicting no change", "least_change_taken_as_resolved": "4%"}, "mean coordination number": {"bar": "missed, with an error in a change of 13% (15% among films), against a bar of 10% and 69% for predicting no change", "least_change_taken_as_resolved": "17%"}}}, "atoms_in_the_cell": {"Bi": 24, "La": 8, "Nb": 6, "O": 63}, "density_g_per_cm3": 7.286, "youngs_modulus_gpa": 52.3, "mean_coordination": 5.395, "mean_bond_length_angstrom": 2.277, "formation_energy_ev_per_atom": -2.118, "bulk_modulus_gpa": 40.037, "shear_modulus_gpa": 20.393, "failures": [], "structure_from_the_learned_potential": {"cubic_cell_side_angstrom": 12.303, "positions_angstrom": {"Bi": [[11.155, 1.963, 2.152], [5.276, 5.584, 8.427], [0.303, 8.764, 8.044], [5.308, 1.163, 4.539], [3.075, 10.941, 6.183], [4.338, 5.745, 1.945], [1.296, 8.551, 4.263], [1.534, 11.206, 10.915], [2.487, 2.836, 0.734], [5.227, 9.931, 3.37], [8.565, 0.151, 3.486], [10.625, 11.222, 8.981], [9.118, 9.04, 4.183], [0.672, 4.204, 4.509], [8.439, 3.382, 3.983], [8.883, 4.979, 9.946], [9.082, 8.257, 8.225], [2.769, 2.561, 8.133], [10.183, 2.325, 7.455], [8.014, 10.488, 0.726], [10.39, 8.038, 11.609], [8.16, 1.042, 10.748], [2.19, 0.36, 3.102], [4.704, 8.859, 11.782]], "La": [[10.722, 6.168, 2.383], [7.221, 10.98, 6.613], [6.806, 6.446, 4.783], [11.628, 10.366, 1.567], [4.838, 0.178, 0.584], [6.927, 3.19, 0.994], [6.407, 2.52, 7.857], [11.706, 11.64, 5.349]], "Nb": [[1.574, 8.019, 0.49], [10.604, 5.658, 6.308], [7.481, 6.689, 1.413], [12.216, 2.302, 10.695], [3.819, 5.23, 5.326], [4.773, 12.006, 9.31]], "O": [[8.976, 5.901, 0.644], [11.087, 10.026, 7.247], [0.225, 12.196, 2.903], [2.437, 0.755, 0.544], [9.143, 5.76, 5.159], [6.716, 2.256, 3.361], [11.16, 0.47, 7.445], [5.689, 7.14, 2.73], [9.776, 10.01, 11.915], [1.656, 2.718, 10.251], [2.658, 9.128, 11.304], [7.405, 8.301, 0.495], [4.315, 3.77, 8.917], [4.4, 1.172, 7.803], [2.899, 12.203, 9.591], [2.926, 3.905, 6.361], [12.059, 0.463, 10.924], [11.876, 9.713, 3.945], [2.456, 5.702, 4.125], [7.454, 8.734, 5.517], [11.901, 3.074, 0.004], [9.579, 5.041, 7.819], [9.634, 11.648, 1.817], [6.056, 5.54, 0.632], [0.14, 8.976, 11.856], [8.365, 7.27, 3.013], [11.684, 4.078, 6.344], [6.15, 0.965, 9.838], [9.216, 11.128, 5.095], [5.056, 4.747, 4.045], [5.431, 12.056, 2.861], [10.996, 2.866, 9.356], [7.702, 10.095, 2.907], [5.154, 11.265, 5.312], [5.835, 4.684, 6.635], [11.388, 3.877, 3.048], [4.965, 11.007, 10.93], [1.842, 0.164, 5.313], [4.739, 10.069, 1.184], [2.992, 9.994, 4.22], [8.482, 10.306, 8.481], [8.112, 3.026, 11.218], [11.125, 7.281, 7.035], [4.426, 6.827, 5.999], [0.591, 6.547, 0.943], [3.442, 7.313, 0.653], [1.264, 9.562, 6.211], [10.726, 8.765, 9.486], [6.976, 4.604, 9.168], [5.319, 10.76, 8.13], [11.854, 6.068, 4.58], [8.526, 7.129, 9.973], [7.568, 4.863, 2.828], [7.031, 0.805, 0.318], [9.07, 2.568, 2.117], [10.38, 1.186, 4.133], [0.532, 10.662, 9.149], [1.795, 2.457, 2.767], [8.463, 1.623, 8.514], [6.91, 1.061, 5.932], [4.581, 2.598, 0.988], [1.5, 9.124, 1.947], [10.607, 8.326, 1.701]]}}, "structure_relaxed_by_dft": {"cubic_cell_side_angstrom": 12.058, "positions_angstrom": {"Bi": [[10.865, 1.616, 1.836], [4.454, 5.404, 8.559], [0.509, 8.456, 7.99], [5.239, 1.476, 4.356], [3.173, 10.727, 6.123], [4.255, 5.665, 1.869], [1.521, 8.226, 4.229], [1.771, 11.137, 10.736], [2.545, 2.795, 1.078], [5.292, 9.824, 3.295], [8.33, 0.15, 3.499], [10.663, 10.976, 8.835], [8.906, 8.802, 4.38], [0.482, 3.382, 4.485], [8.332, 3.515, 3.96], [8.494, 5.006, 9.659], [9.012, 8.224, 7.889], [2.489, 2.469, 8.054], [9.808, 2.089, 7.101], [7.905, 10.35, 0.716], [10.131, 7.761, 11.293], [8.186, 0.982, 10.396], [2.296, 12.007, 2.904], [4.689, 8.771, 11.38]], "La": [[10.873, 5.298, 1.662], [7.096, 11.208, 6.701], [6.393, 6.437, 4.845], [11.383, 9.801, 1.636], [4.999, 0.365, 0.441], [7.041, 3.343, 0.834], [6.345, 2.744, 7.903], [11.593, 11.361, 5.227]], "Nb": [[1.637, 7.773, 0.29], [10.252, 5.303, 6.188], [7.368, 6.633, 1.517], [11.71, 2.505, 10.402], [3.41, 5.205, 5.415], [4.625, 11.932, 9.057]], "O": [[8.645, 5.591, 0.596], [11.011, 9.697, 7.075], [0.197, 12.026, 2.697], [2.57, 0.741, 0.569], [8.694, 6.079, 5.485], [6.826, 2.266, 3.08], [11.175, 0.452, 7.273], [5.496, 7.142, 2.696], [9.672, 9.761, 11.74], [1.223, 3.176, 9.642], [2.59, 8.793, 10.861], [7.383, 8.178, 0.47], [4.176, 3.352, 9.037], [4.636, 1.082, 7.547], [2.727, 0.471, 9.308], [2.671, 4.555, 7.098], [11.983, 0.776, 10.961], [11.824, 9.423, 3.944], [1.819, 5.054, 4.357], [7.119, 8.75, 5.52], [11.143, 3.519, 11.81], [8.981, 4.446, 7.57], [9.55, 11.416, 1.859], [5.932, 5.532, 0.604], [0.141, 8.737, 11.607], [8.059, 7.287, 3.12], [11.323, 3.662, 6.568], [5.972, 0.755, 10.027], [9.081, 11.038, 5.166], [4.638, 4.61, 4.145], [5.32, 11.997, 2.746], [10.254, 2.397, 9.212], [7.645, 9.979, 2.918], [5.156, 11.273, 5.21], [5.246, 4.895, 6.65], [0.131, 3.277, 2.361], [4.111, 10.919, 10.719], [1.906, 0.085, 5.135], [4.897, 9.974, 1.056], [3.082, 9.724, 4.169], [8.501, 10.229, 8.35], [7.628, 2.977, 10.444], [11.115, 6.701, 6.962], [3.768, 6.981, 5.451], [0.887, 6.117, 0.515], [3.581, 7.198, 0.472], [1.457, 9.218, 6.161], [10.668, 8.581, 9.28], [6.486, 4.945, 9.057], [5.277, 10.471, 8.191], [10.924, 4.915, 4.306], [8.333, 7.232, 9.656], [7.158, 4.941, 2.935], [7.288, 0.971, 0.415], [9.277, 3.266, 2.079], [10.196, 1.368, 3.935], [0.833, 10.434, 8.893], [2.588, 2.086, 3.086], [7.972, 1.051, 8.177], [6.934, 1.507, 5.71], [4.684, 2.74, 0.929], [1.587, 8.754, 1.874], [10.55, 7.649, 1.606]]}}, "run_times": ["melt and quench on the learned potential PET-MAD-S 1.6 (with VASP's single points, to correct its pressure), 6 runs (100 to 101 atoms): 7,273 to 9,063 s each on 4 vCPUs (AMD EPYC).", "r²SCAN+rVV10 relaxation in VASP, 6 runs (100 to 101 atoms): 1,715 to 11,947 s each on 16 vCPUs (AMD EPYC).", "r²SCAN response to a field in VASP, with no result: 9,023 s on 16 vCPUs (AMD EPYC).", "r²SCAN+rVV10 elastic constants in VASP, 6 runs (100 to 101 atoms): 1,205 to 3,966 s each on 16 vCPUs (AMD EPYC).", "HSE06 levels in VASP, 4 runs (100 to 101 atoms): 366 to 454 s each on 16 vCPUs (AMD EPYC).", "r²SCAN optical spectrum in VASP, 4 runs (100 to 101 atoms): 754 to 2,555 s each on 16 vCPUs (AMD EPYC, Intel Xeon).", "r²SCAN response to a field in VASP, 3 runs (100 to 101 atoms): 3,928 to 5,074 s each on 16 vCPUs (AMD EPYC).", "r²SCAN response to a field in VASP (again, by damped steps, as the Born charges had missed their sum rule), with no result: 7,376 s on 16 vCPUs (AMD EPYC).", "r²SCAN+rVV10 force constants in VASP, 3 runs (100 to 101 atoms): 807 to 1,144 s each on 16 vCPUs (AMD EPYC).", "r²SCAN response to a field in VASP (again, by damped steps, as the Born charges had missed their sum rule), 2 runs (101 atoms): 5,382 to 5,817 s each on 16 vCPUs (AMD EPYC)."]}